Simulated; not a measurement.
{"formula": "LiSrBO3", "space_group": "P2_1/c", "property": "relaxed structure and ground state", "method": {"name": "r²SCAN+rVV10", "program": "dft", "in_general": "The crystal is relaxed with density functional theory in a plane-wave PAW code, using r²SCAN+rVV10, with spin. That is r²SCAN, a meta-GGA functional, with the nonlocal rVV10 term for dispersion forces. DFT starts from a learned potential's guess (PET-MAD or PET-OMat) where that lies near the starting structure, and from the starting structure too where the guess goes far. A few collinear magnetic orders are tried wherever a moment survives, and the relaxation keeps the starting symmetry unless such an order lowers it. All this is at 0 K, for perfectly ordered crystals, without zero-point energy, spin–orbit coupling or a Hubbard U."}, "values": {"volume_Å3_per_atom": 11.32, "density_g_per_cm3": 3.75, "formation_energy_eV_per_atom": -2.893, "cohesive_energy_eV_per_atom": 5.96, "band_gap_eV": 5.31, "least_direct_gap_eV": 5.57, "magnetic_order": "none"}, "structure": {"cell": {"a": 6.274, "b": 6.782, "c": 7.41, "beta": 120.45}, "sites": [["Li", "4e", 0.0957, 0.083, 0.1983], ["Sr", "4e", 0.3298, 0.6308, 0.1444], ["B", "4e", 0.2321, 0.1452, 0.9234], ["O", "4e", 0.045, 0.1304, 0.7153], ["O", "4e", 0.2651, 0.509, 0.5562], ["O", "4e", 0.3783, 0.1896, 0.4912]], "relaxed_in": "r²SCAN+rVV10", "starting_structure": "a measured one from the Crystallography Open Database", "before_relaxation": {"space_group": "P2_1/c", "cell": {"a": 6.48, "b": 6.68, "c": 7.702, "beta": 123.11}, "sites": [["Li", "4e", 0.0928, 0.0914, 0.193], ["Sr", "4e", 0.3344, 0.6238, 0.1324], ["B", "4e", 0.2384, 0.1326, 0.927], ["O", "4e", 0.0618, 0.1105, 0.7178], ["O", "4e", 0.2596, 0.5103, 0.5633], ["O", "4e", 0.3867, 0.2007, 0.494]]}}, "measured": ["Measured at an unlisted temperature: a = 6.480 Å, b = 6.680 Å, c = 7.702 Å and β = 123.11° (Cheng et al., Chemistry of Materials 13, 1841, 2001; COD 4001744). The relaxed volume is 2.7% smaller. In the measured cell, the relaxed fractional coordinates put every atom within 0.17 Å of its measured place."], "notes_on_the_results": {"notes": ["Relaxed LiSrBO₃: space group P2_1/c, 24 atoms in the primitive cell, 11.32 Å³ per atom, 3.75 g/cm³", "Neighbours: Li has 5 O at 1.94 to 2.15 Å. Sr has 7 O at 2.51 to 2.75 Å [2 more O at 3.38 to 3.42 Å]. B has 3 O (1 at 1.37, 1 at 1.38 and 1 at 1.39 Å). O1 has 1 B at 1.39 Å, 2 Li at 1.96 and 1.98 Å and 2 Sr at 2.51 and 2.75 Å. O2 has 1 B at 1.38 Å, 2 Li at 1.94 and 2.15 Å and 2 Sr at 2.51 and 2.56 Å. O3 has 1 B at 1.37 Å, 1 Li at 2.12 Å and 3 Sr (1 at 2.53, 1 at 2.54 and 1 at 2.67 Å). The shortest Li–B distance is 2.34 Å, Li–Li 2.79 Å, Sr–B 2.98 Å, Li–Sr 3.19 Å and Sr–Sr 3.89 Å.", "Formation energy: −2.893 eV per atom, from bcc Li (space group Im-3m), fcc Sr (space group Fm-3m, ferromagnetic in r²SCAN+rVV10, unlike the real metal; the moments lower it by about 8 meV per atom), α-rhombohedral B (space group R-3m) and O₂ molecules.", "Magnetism: no moments survive from a start with parallel spins.", "Band gap (r²SCAN+rVV10): 5.31 eV, indirect, from the zone-boundary point k = (0.5, 0, 0) to Γ. The least direct gap is 5.57 eV, at the zone-boundary point k = (0.5, 0, 0). Here k is in the reciprocal axes of the conventional cell."]}, "run_times": {"this_calculation": ["The learned potential PET-MAD, first guess at the structure, which DFT may not use (24 atoms): 10 s on 4 vCPUs (Intel Xeon).", "r²SCAN+rVV10 single point, 2 runs (24 atoms): 6 s (36 k-points, spin-polarised) and 16 s (150 k-points) on 16 vCPUs.", "r²SCAN+rVV10 relaxation (24 atoms, 36 k-points, 9 steps): 20 s on 16 vCPUs (AMD EPYC).", "r²SCAN+rVV10 single point with band energies, 2 runs (24 atoms, 36 k-points): 4 s (bands at 10 k-points) and 13 s (bands at 89 k-points) on 16 vCPUs.", "Together these used 16 vCPU-minutes."]}}